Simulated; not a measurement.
{"formula": "HfVGe", "space_group": "P4/nmm", "property": "vacancy", "of": {"defect": "V vacancy", "charge": 0}, "method": {"name": "r²SCAN supercell, relaxed in a fixed cell", "program": "dft", "known_error": "In 25 pure metals the vacancy's energy was 0.3 eV from the measured one on average and up to 1.1 eV off; no alloy or metallic compound was checked, and of magnetic compounds only two oxides, whose O vacancies were 0.3 and 0.9 eV too high."}, "notes": ["It is in an antiferromagnetic supercell of 96 atoms that repeats every 10.4 Å.", "In the compound the chemical potential of V is at most its element's, and wherever it is lower, the vacancy costs less by as much.", "The values leave out spin–orbit coupling."], "caution": "The crystal's structure or ground state is in some doubt; see the notes after the results.", "values": {"formation_energy_with_its_atom_put_in_its_element_eV": 2.34, "the_same_with_no_atom_moved_eV": 2.4, "element_as": "bcc V (space group Im-3m)", "change_of_net_moment_muB": 1.4}, "structure": {"origin_choice": 2, "cell": {"a": 3.691, "c": 7.26}, "sites": [["Hf", "2c", 0.25, 0.25, 0.3622], ["V", "2a", 0.75, 0.25, 0], ["Ge", "2c", 0.25, 0.25, 0.7496]], "relaxed_in": "r²SCAN", "starting_structure": "a calculated one from the Open Quantum Materials Database"}, "ground_state": {"method": "r²SCAN", "program": "dft", "energy_above_hull_meV_per_atom": 0, "magnetic_order": "antiferromagnetic", "kind_of_order_is_decided_in_this_method": false}, "notes_on_the_results": {"notes": ["Relaxing moves the nearest atoms: 4 Ge by 0.04 Å inwards; 4 V by 0.01 Å inwards.", "A learned potential (PET-OMat) gave DFT its first guess, and found no other low minimum by pushing the atoms around this vacancy.", "The remaining notes are on the crystal's structure and ground state.", "The magnetic order is undecided, since the lowest states are too close to rank with confidence. Only some starts reach its moments, and DFT often gives such a metal moments that the real one lacks, so this one's may not be real."]}, "run_times": {"this_property": ["The learned potential PET-OMat, relaxations of a supercell with a vacancy (95 atoms, 1 defect position): 48 s on 16 vCPUs (AMD EPYC).", "r²SCAN relaxation in a fixed cell, 2 runs (18 k-points, spin-polarised, 4 steps): 3.4 min (95 atoms) and 3.6 min (96 atoms) on 16 vCPUs (AMD EPYC).", "r²SCAN single point, 3 runs (spin-polarised): from 37 s (12 atoms, 768 k-points) to 9.2 min (95 atoms, 96 k-points) on 16 vCPUs (AMD EPYC), summing to 13 min.", "r²SCAN single point (12 atoms, 144 k-points, spin-polarised): 43 s on 4 vCPUs (AMD EPYC).", "Together these used 5.6 vCPU-hours.", "Its runs, timed or not, include those on the perfect crystal, but not any shared ones behind its element's energy."]}}